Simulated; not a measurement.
{"formula": "Ba6AuI3Br2", "space_group": "C2/m", "property": "magnetic ground state among collinear orders", "method": {"name": "r²SCAN+rVV10", "program": "dft", "known_error": "On oxides and halides that come out as metals without a U in our tests, it told rightly whether a magnet has a net moment or is an antiferromagnet in 25 of 44, and gave moments to 32 of 38 that have no magnetic order. Its competing phases and elements may have used any of our builds. Put on one zero, their energies agreed within 0.13 meV per atom in nine of ten, but about one magnetic run in fifty ended in another state."}, "notes": ["The moments are spins alone, and a site's is that within a sphere whose radius is about 0.4 of its atom's shortest bond.", "A label such as Ba1 counts that element's sites, in the structure's order.", "The values leave out spin–orbit coupling.", "Without a U, r²SCAN+rVV10 can turn an insulating oxide or halide with moments into a metal.", "r²SCAN+rVV10 can give a metal moments that are too large, or that the real one lacks, and can choose the wrong order."], "caution": "Some of these results are doubtful; see the notes after them.", "structure": {"cell": {"a": 8.264, "b": 14.233, "c": 8.516, "beta": 108.71}, "sites": [["Ba", "4i", 0.2461, 0, 0.7682], ["Ba", "8j", 0.2358, 0.1615, 0.2246], ["Au", "2a", 0, 0, 0], ["I", "2d", 0, 0.5, 0.5], ["I", "4h", 0, 0.1736, 0.5], ["Br", "4g", 0, 0.3345, 0]], "relaxed_in": "r²SCAN+rVV10", "starting_structure": "a calculated one from the Alexandria database"}, "values": {"magnetic_order": "antiferromagnetic", "kind_of_order_is_decided_in_this_method": true, "net_moment_μB_per_formula_unit": 0.0, "site_moments_μB": {"Ba1": [0.08, -0.08], "Ba2": [0.07, -0.07], "Au": [0.13, -0.13]}, "list_of_orders": [{"order": "the ground state's order", "energy_meV_per_magnetic_atom": -24}, {"order": "parallel spins", "energy_meV_per_magnetic_atom": 0}, {"order": "no moments", "energy_meV_per_magnetic_atom": 61}]}, "ground_state": {"method": "r²SCAN+rVV10", "program": "dft", "energy_above_hull_meV_per_atom": 36}, "notes_on_the_results": {"notes": ["By their coarse meshes of k-points, the list's energies can be several meV off.", "Spins are opposed in all of the Au–Au pairs at 8.23 Å and in none at 8.26 Å.", "This is the lowest state found from six collinear starts. The list's distances and energies, per Au, are from rougher runs with fewer k-points, on the structure relaxed from parallel spins. With the two compared states relaxed and with the full k-points, this state lies 28 meV per Au below parallel spins. Most of the moment lies outside the spheres of the atoms that count as magnetic, so these energies aren't couplings between those atoms' spins."]}}